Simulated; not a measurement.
{"formula": "NiAuSe2", "space_group": "P6_3/mmc", "property": "Bader charges", "method": {"name": "r²SCAN, with Bader's analysis of the density", "program": "our DFT code", "known_error": "In our tests on over 100 crystals, our DFT code's and VASP's mean charges of an element differed by 0.01 e in the median, and by about 0.3 e at most, in perchlorates, where our DFT code's match a calculation with all the electrons."}, "notes": ["A Bader charge is not an oxidation state: in a salt it's usually smaller, and in an alloy it also counts how the atoms share the space.", "Our own script averages the atoms' charges, and gives any maximum of the density on a bond between two like atoms of a non-metal or metalloid to those atoms.", "Electrons between the atoms, as in an electride, count as an atom's unless the density has a maximum there.", "The values leave out spin–orbit coupling.", "The remaining notes are on the crystal's structure and ground state.", "Without a U, r²SCAN can turn an insulating sulfide or selenide with moments into a metal, as r²SCAN did GaV₄S₈ in our tests, though most such metals had no gap in HSE06 either.", "r²SCAN can give a metal moments that are too large, or that the real one lacks, and can choose the wrong order."], "structure": {"cell": {"a": 3.578, "c": 14.746}, "sites": [["Ni", "2a", 0, 0, 0], ["Au", "2c", "1/3", "2/3", 0.25], ["Se", "4f", "1/3", "2/3", 0.086]], "relaxed_in": "r²SCAN", "starting_structure": "a calculated one from the Alexandria database"}, "values": {"mean_charges_e": {"Ni": 0.59, "Au": 0.03, "Se": -0.31}, "mean_basin_volumes_Å3": {"Ni": 10.6, "Au": 27.1, "Se": 22.0}}, "ground_state": {"method": "r²SCAN", "program": "our DFT code", "energy_above_hull_meV_per_atom": 20, "magnetic_order": "antiferromagnetic"}, "run_times": {"this_property": ["Our DFT code, r²SCAN single point with Bader charges (8 atoms, 784 k-points, spin-polarised): 41 s on 16 vCPUs (Intel Xeon)."]}}